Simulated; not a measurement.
{"formula": "Mg3NiIn", "space_group": "Pmma", "property": "orbital make-up of the electronic states", "method": {"name": "r²SCAN, with Löwdin's projections of the states", "program": "our DFT code", "known_error": "In our tests on 61 crystals, our DFT code and VASP agreed within 0.05 eV on a centre and 1 point on a share nine times in ten, but another choice of orbitals often changes a share by 10 to 60% of itself, and typically moves a centre by 0.1 eV, or by 0.3 for an early metal's d and 0.7 for a metal's p."}, "notes": ["Our DFT code projects the states on free atoms' orbitals, made orthogonal by Löwdin's method, and our own script averages over energy, so counts and shares are approximate.", "A shell's centre is the mean energy of the middle 80% of its filled states, over all its element's atoms, and its marks are the means around their 10% and 90% points. Its count includes its share of the bonds, so a formally empty shell has one too.", "Energies are from the Fermi level, and states are counted down to −12 eV, or −17 for In 5s and In 5p. A shell may have gaps between its marks, so its centre is a mean and needn't be a level. Weight in a distant band can pull a mark far out, and the centre too.", "Densities of states are of both spins, and are converged to about 5%, except beside narrow peaks and in dips. Those at the Fermi level are averaged over about 0.1 eV, so beside a steep edge they take in its tail.", "These states are calculated without spin–orbit coupling, which would split In 5p."], "caution": "Some of these results are doubtful; see the notes after them.", "structure": {"cell": {"a": 8.682, "b": 2.988, "c": 7.404}, "sites": [["Mg", "2e", 0.25, 0, 0.0498], ["Mg", "4i", 0.0488, 0, 0.7147], ["Ni", "2b", 0, 0.5, 0], ["In", "2f", 0.25, 0.5, 0.4234]], "relaxed_in": "r²SCAN", "starting_structure": "a calculated one from the Alexandria database"}, "values": {"filled_shells": {"Ni 3d": {"electrons_per_atom": 9.2, "centre_eV": -1.61, "lower_mark_eV": -2.4, "upper_mark_eV": -1.0}, "In 5s": {"electrons_per_atom": 1.5, "centre_eV": -5.75, "lower_mark_eV": -8.4, "upper_mark_eV": -1.7}, "In 5p": {"electrons_per_atom": 3.2, "centre_eV": -2.95, "lower_mark_eV": -6.3, "upper_mark_eV": -0.6}}, "states_at_the_fermi_level_per_eV_per_atom": 0.32, "mean_states_per_eV_per_atom_in_ranges_from_the_fermi_level": {"−1.5 to 0 eV": 0.82, "−0.3 to 0 eV": 0.34, "0 to 0.3 eV": 0.36, "0 to 1.5 eV": 0.36}, "shares_at_the_fermi_level_percent": {"In 5p": 30, "Ni 3d": 24, "In 5s": 6, "the rest": 40}, "states_at_the_fermi_level_per_eV_per_atom_of_its_element": {"Ni 3d": 0.38, "In 5s": 0.092, "In 5p": 0.48}}, "ground_state": {"method": "r²SCAN", "program": "our DFT code", "energy_above_hull_meV_per_atom": 70, "magnetic_order": "none"}, "notes_on_the_results": {"notes": ["Within 1.5 eV of the Fermi level the density of states, per eV and atom and averaged over about 0.1 eV, is highest (2.06) at −1.45 eV. It stays above half of that from −2.08 to −1.07 eV, which reaches beyond those 1.5 eV. Within 1.5 eV of the Fermi level it is lowest (0.32) at the Fermi level.", "The rest of the states lies in shells that aren't named, such as most elements' outer s, or in no orbital, as between the atoms. At the Fermi level it is so large that the named shells are a poor description. Most metals' empty p shells aren't projected on, so their neighbours' counts and shares take in part of that weight."]}, "run_times": {"this_property": ["Our DFT code, r²SCAN single point with density of states (10 atoms, 240 k-points, 1,584-point k-mesh for the density of states): 28 s on 16 vCPUs (Intel Xeon)."]}}